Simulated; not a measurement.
{"formula": "La2Ni4AgSb3", "space_group": "P-4m2", "property": "optical response and colour of a metal", "method": {"name": "r²SCAN", "program": "dft", "known_error": "In our tests on 21 metals, its reflectance near 633 nm missed the measured one by 4 percentage points in the median, but by 19 to 28 in copper, TiN and AuAl₂, and in an earlier test by 38 in VN."}, "notes": ["The spectrum is that of independent particles, without local fields or spin–orbit coupling. The free electrons' damping isn't calculated, but taken as 0.1 eV. The transitions between bands are smeared by 0.1 eV, and their lifetimes, which would smooth peaks and dips, are left out.", "A reflectance is a flat surface's at normal incidence, and the colour is that of its mirror reflection in daylight. They and ε are means over polarisations. The film is free-standing and has that mean ε, and the sunlight is AM1.5G. The sphere is far smaller than the wavelength, and a value for a range is a mean over photon energy. The dip is the lowest clear local minimum from 390 to 750 nm, and its place is only rough.", "r²SCAN misplaces the f levels of La, so the transitions from or to them are unreliable.", "The lowest plasmon is taken as the first energy at which ε₁ rises through zero with an ε₂ under 2, or under 5 if that zero is sharp. The strongest peak of energy loss can lie far higher. Over 8 eV ε₁ often grazes zero, so the plasmon can be many eV wide, and another zero could have counted. Its energy hasn't been tested against measurement."], "values": {"unscreened_plasma_energy_of_free_electrons_eV": 3.22, "least_unscreened_plasma_energy_over_polarisations_eV": 1.88, "polarisation_of_plasmon_and_onset": "across c", "lowest_plasmon_eV": 13.76, "interband_onset_eV": null, "reflectance_percent": {"450 nm": 41, "550 nm": 46, "633 nm": 47, "650 nm": 48}, "permittivity_at_633_nm": {"ε1": 1.6, "ε2": 15}, "dip_in_reflectance": {"wavelength_nm": 400, "reflectance_percent": 34}, "interband_ε2": {"0.5 eV": 71, "0.75 eV": 31, "1 eV": 24, "1.25 eV": 19, "1.5 eV": 16, "2 eV": 15, "3 eV": 8.6, "5 eV": 9.1}, "colour_CIELAB": {"L*": 73, "a*": -2, "b*": 6, "C*": 6}, "sunlight_absorbed_by_an_opaque_piece_percent": 49, "daylight_through_a_10_nm_film_percent": 31, "width_of_hyperbolic_range_eV": 0.0, "absorption_of_a_small_sphere_in_water_um2_per_um3": {"400 to 700 nm": 19, "700 to 1350 nm": 7.2}, "mean_interband_ε2_from_800_to_2500_nm": 28}, "structure": {"cell": {"a": 4.435, "c": 10.033}, "sites": [["La", "2g", 0, 0.5, 0.2412], ["Ni", "1a", 0, 0, 0], ["Ni", "1b", 0.5, 0.5, 0], ["Ni", "2g", 0, 0.5, 0.6241], ["Ag", "1c", 0.5, 0.5, 0.5], ["Sb", "1d", 0, 0, 0.5], ["Sb", "2g", 0, 0.5, 0.8723]], "relaxed_in": "r²SCAN", "starting_structure": "a calculated one from the Alexandria database"}, "ground_state": {"method": "r²SCAN", "program": "dft", "energy_above_hull_meV_per_atom": 24, "magnetic_order": "none"}, "notes_on_the_results": {"notes": ["The free electrons' plasma energy is 3.22 eV (3.7 across c and 1.9 along c). The plasmon is given for light polarised across c, where the crystal conducts best. That polarisation's ε₁ first rises through zero at 1.11 eV, but with an ε₂ of 21 that is too damped to count as a plasmon. The lowest zero that is sharp, or has little loss, is the plasmon at 13.76 eV.", "Up to 8 eV, the mean ε₂ of the transitions between bands has local peaks of 76 at 0.4 eV, 12 at 3.8 eV and 9.9 at 5.3 eV. For light polarised across c, the ε₂ of the transitions between bands is already over 1 at 0.3 eV, the lowest energy that is looked at, so no onset is given. A clear window, in which it stays under 1 just above the plasmon, is looked for only where the plasmon lies under 5 eV.", "At 633 nm, depending on the polarisation, it reflects 49% across c and 44% along c, a contrast of 5 points.", "The absorption of a small sphere of it in water has no strong, clear peak between 0.5 and 5 eV, but rises to 44 μm² per μm³ by 5 eV. The sphere's plasmon needs ε₁ near −3.5 and a small ε₂.", "From 1.12 eV to 1.85 eV, ε₁ is negative for one polarisation and positive for another, and that is the widest of several such stretches. But to count as hyperbolic it has to be larger in size than ε₂ in both, and no such range is 0.05 eV wide. Within that stretch it comes nearest at 1.57 eV, where ε is 5.2 + 17i across c and −4.3 + 14i along c."]}, "run_times": {"this_property": ["r²SCAN single point with independent-particle optics (10 atoms, 294 k-points, 147-point k-mesh for the optics, 183 bands, k·p interpolation between the k-points): 2.2 min on 4 vCPUs (AMD EPYC)."]}}